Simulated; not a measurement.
{"material": "amorphous La₈₀Zr₁₃Hf₇ oxide", "nominal_atomic_percent": {"Hf": 2.69, "La": 30.77, "O": 61.54, "Zr": 5.0}, "how_its_cells_were_made": "The learned potential PET-MAD-S 1.6 cooled 6 melts of about 100 atoms (starting temperature 3700 to 4100 K) at 86 to 270 K/ps, with its pressure corrected to DFT's, to 45% of their starting temperature, and then to 300 K in a few ps. VASP, in r²SCAN+rVV10 without spin, then relaxed each glass's atoms and volume at 0 K. Springs kept the hot anions from pairing. So fast a quench leaves more disorder than a real glass has, and the composition may really crystallise or unmix.", "cells": 6, "density": {"method": "The volume that VASP's r²SCAN+rVV10 gave after the learned potential's quench.", "known_error": "It was 4% from the measured density (root mean square) in 45 oxide glasses and dense films.", "g_per_cm3": 6.37}, "thermal_conductivity": {"method": "Calculated by the harmonic theory of Allen and Feldman, in r²SCAN+rVV10 without spin, by our plane-wave PAW DFT code. That relaxed each cell's atoms again at its volume, to 0.003 eV/Å, and found its force constants by perturbation theory, at 500 eV and Γ. They were interpolated to 4×4×4 wavevectors, with the long-ranged forces of the Born charges. A mode's diffusivity sums its couplings to the others by the heat flux, and we gave that sum's delta function a Gaussian's standard deviation of 0.82 to 0.86 meV, which is four spacings of the lower half of the modes. The modes have Bose–Einstein statistics, and the structure is frozen at every temperature. Anharmonicity, the long free paths of sound waves, any electrons' heat and a film's interfaces are left out.", "known_error": "It usually reads low, and it failed its check on films. For about 55 bulk oxide glasses at room temperature, it gave a median 0.8 of the measured value, and 0.65 to 1.1 for eight in ten. About a quarter of those were measured as diffusivities, which we multiplied by our own heat capacities. For 19 oxide and nitride films the median was 0.8 too, but that range was 0.5 to 1.6, and it predicted the changes between one laboratory's films no better than assuming none. In–Zn and In–Ga–Zn oxides read 0.45 to 0.75, and no oxide of Hf or Zr could be checked. Other temperatures are nearly unchecked, and the cold values can be much lower still, as Si₃N₄'s was at 100 K.", "numerical_tests": "In tests on three to fourteen oxide cells each, other k-points, a higher cutoff or HSE06 moved the value at 300 K by under 2%. Twice the atoms moved Al₂O₃'s by 2%, and SiO₂'s by −1 ± 8%. VASP's force constants, with our own sum, agreed within 3% in two cells.", "cautions": ["Some of these results are doubtful; see the notes after them."], "at_300_k_w_per_m_k": 0.756, "its_standard_error_over_the_cells": 0.01, "by_cell_at_300_k_w_per_m_k": {"1": 0.751, "2": 0.78, "3": 0.764, "4": 0.701, "5": 0.768, "6": 0.77}, "thermal_diffusivity_at_300_k_mm2_per_s": 0.349, "by_temperature_w_per_m_k": {"100 K": 0.44, "150 K": 0.576, "200 K": 0.663, "250 K": 0.719, "300 K": 0.756, "400 K": 0.798, "500 K": 0.82, "600 K": 0.833}, "notes_on_the_results": {"cautions": ["In cells 1 and 2, the Bragg reflections are near or over our limit for a glass, so there may be some crystalline order.", "In cell 2, some interpolated modes away from Γ are imaginary, and are left out."]}}, "minimum_thermal_conductivity": {"method": "Cahill and Pohl's formula, for comparison, with the speeds of sound from Voigt's averages of VASP's r²SCAN+rVV10 elastic constants. For those a learned potential proposed how the ions follow a strain.", "known_error": "For about 75 oxides and nitrides, the value at 300 K was a median 1.0 times the measured one, and 0.7 to 1.6 for eight in ten. Such cells' Young's moduli average about a fifth under the measured ones, so the speeds are probably a tenth low.", "longitudinal_and_transverse_speeds_km_per_s": [4.53, 2.26], "at_300_k_w_per_m_k": 0.73, "at_high_temperature_w_per_m_k": 0.79}, "thermodynamics": {"method": "Our harmonic sums over the same r²SCAN+rVV10 modes of our DFT code, at constant volume.", "known_error": "They weren't checked against measurements. They leave out anharmonicity, expansion, the glass transition and the configurational entropy.", "heat_capacity_j_per_g_k": {"100 K": 0.171, "150 K": 0.241, "200 K": 0.288, "250 K": 0.319, "300 K": 0.339, "400 K": 0.364, "500 K": 0.377, "600 K": 0.384}, "vibrational_entropy_at_300_k_j_per_k_and_mole_of_atoms": 25.6, "zero_point_energy_mev_per_atom": 51.2}, "vibrations": {"method": "Our sums over the same harmonic r²SCAN+rVV10 modes and Allen–Feldman diffusivities of our DFT code, with the cells pooled. A participation ratio is 1 where all atoms share a mode's energy equally.", "known_error": "They weren't checked against measurements. In four cells of various glasses, VASP's wavenumbers agreed within about 5 cm⁻¹ (root mean square). So small a cell describes the lowest band poorly, and overstates a localised mode's participation ratio.", "columns": ["per cent of the modes", "their mean diffusivity in mm²/s", "per cent of the conductivity at 300 K", "their mean participation ratio at Γ", "per cent of the infrared intensity at Γ, by the Born charges of every cell"], "by_wavenumber_per_cm": {"0 to 50": [3.3, 0.699, 7.8, 0.22, 0.4], "50 to 100": [11.7, 0.489, 19.2, 0.27, 1.6], "100 to 150": [12.7, 0.417, 17.5, 0.32, 4.2], "150 to 200": [11.3, 0.324, 11.7, 0.4, 10.7], "200 to 250": [10.2, 0.264, 8.3, 0.41, 17.5], "250 to 300": [10.5, 0.299, 9.3, 0.36, 26.5], "300 to 350": [10.0, 0.308, 8.5, 0.36, 15.7], "350 to 400": [8.0, 0.283, 5.9, 0.33, 8.2], "400 to 450": [5.7, 0.238, 3.3, 0.29, 5.0], "450 to 500": [4.9, 0.264, 2.9, 0.29, 3.9], "500 to 550": [4.8, 0.296, 2.9, 0.3, 2.5], "550 to 600": [3.3, 0.319, 2.0, 0.25, 2.3], "600 to 650": [1.4, 0.237, 0.6, 0.15, 0.6], "650 to 700": [1.6, 0.034, 0.1, 0.08, 0.5], "700 to 750": [0.7, 0.018, 0.0, 0.04, 0.3]}}, "dielectric_response": {"method": "Perturbation theory in r²SCAN+rVV10 by our DFT code, on a shifted 2×2×2 mesh, with the ions' part from the harmonic modes at Γ. One soft mode can dominate that part in a cell, so these are medians over every cell.", "known_error": "These weren't themselves checked against measurements. In 356 oxide cells both constants were a median 2% above those of a method in VASP, whose static constant erred by about 25% against measured oxides. That one was 1.6 to 1.8 times too high for five of nine films with much La or Zr, and only 0.4 to 0.6 of the four highest measured constants, those of Nb₂O₅, SrTa₂O₆, LaLuO₃ and a bismuth borate.", "electronic_dielectric_constant": 4.38, "static_dielectric_constant": 27.3, "mean_born_charges_e": {"Hf": 4.79, "La": 4.11, "O": -2.67, "Zr": 4.94}}, "notes_on_the_results": {"remarks": ["2 of the 6 melts showed Bragg peaks at first, and ended amorphous only when cooled again, faster."]}, "run_times": ["r²SCAN+rVV10 relaxation, perturbation theory with a field and Allen–Feldman sums in our DFT code, 6 runs (99 to 101 atoms): 738 to 824 s each on 16 vCPUs (AMD EPYC)."]}